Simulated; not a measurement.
{"series": "Permittivity and gap: Ruddlesden–Popper A₄Ti₃O₁₀, as a (001) film at −2% biaxial strain", "what_changes": "A", "about": "These values are gathered from the members' own records, and the series may have further members that aren't given here. A pair of members is compared in the methods that have both. The methods disagree on it if two put it in opposite orders, each by more than any stated margin, and it's otherwise too close to tell if one is within that margin. Signs are counted likewise. A percentage is null where the mean size is within the margin. Agreement between methods doesn't show that they're right.", "quantities": [{"quantity": "1000 over the static permittivity normal to the film", "methods_and_checks": ["DFT in VASP at 0 K, in small ordered cells, from structures that the learned potential PET-MAD proposed. Each functional has its own relaxations. A ferroelectric cell's permittivity is that of one frozen domain. So a dopant or strain that makes it more polar can lower it here, and yet raise it at room temperature, by bringing the Curie point nearer. No such permittivity has a check against measurements. Of the checks against measurements that bear on such cells, r²SCAN+rVV10 passed 2 and missed 3, as the members' records say."], "members": [{"member": "Ba", "note": "By formal charges, its ions' shifts give a polarisation in µC/cm² of 3.7 in r²SCAN+rVV10, 2 in PBEsol and 0 in the LDA. Its own record lists a doubt.", "r²SCAN+rVV10": 16.6, "PBEsol": 16.5, "LDA": 18.7}, {"member": "Ca", "note": "Its own record lists a doubt.", "r²SCAN+rVV10": 24.5, "PBEsol": 23.0, "LDA": 26.3}, {"member": "Sr", "r²SCAN+rVV10": 19.6, "PBEsol": 18.4, "LDA": 21.9}], "agreement": {"margin": 0.4, "all methods": {"on_each_member's_sign": {"agree": 3, "disagree": 0}, "on_each_pair's_order": {"agree": 3, "disagree": 0}}, "PBEsol against r²SCAN+rVV10": {"on_each_member's_sign": {"agree": 3, "disagree": 0}, "on_each_pair's_order": {"agree": 3, "disagree": 0}, "mean_difference": -0.933, "mean_absolute_difference_as_percent_of_the_mean_size": 4.6, "mean_absolute_difference_in_changes_between_members_as_percent_of_their_mean_size": 17.7}, "LDA against r²SCAN+rVV10": {"on_each_member's_sign": {"agree": 3, "disagree": 0}, "on_each_pair's_order": {"agree": 3, "disagree": 0}, "mean_difference": 2.07, "mean_absolute_difference_as_percent_of_the_mean_size": 10.2, "mean_absolute_difference_in_changes_between_members_as_percent_of_their_mean_size": 6.3}}}, {"quantity": "1000 over the mean static permittivity", "methods_and_checks": ["DFT in VASP at 0 K, in small ordered cells, from structures that the learned potential PET-MAD proposed. Each functional has its own relaxations. A ferroelectric cell's permittivity is that of one frozen domain. So a dopant or strain that makes it more polar can lower it here, and yet raise it at room temperature, by bringing the Curie point nearer. No such permittivity has a check against measurements. Of the checks against measurements that bear on such cells, r²SCAN+rVV10 passed 2 and missed 3, as the members' records say."], "members": [{"member": "Ba", "note": "By formal charges, its ions' shifts give a polarisation in µC/cm² of 3.7 in r²SCAN+rVV10, 2 in PBEsol and 0 in the LDA. Its own record lists a doubt.", "r²SCAN+rVV10": 4.3, "PBEsol": 3.2, "LDA": 9.7}, {"member": "Ca", "note": "Its own record lists a doubt.", "r²SCAN+rVV10": 14.4, "PBEsol": 12.9, "LDA": 16.5}, {"member": "Sr", "r²SCAN+rVV10": 14.3, "PBEsol": 12.2, "LDA": 15.5}], "agreement": {"margin": 0.4, "all methods": {"on_each_member's_sign": {"agree": 3, "disagree": 0}, "on_each_pair's_order": {"agree": 2, "disagree": 0, "too_close_to_tell": 1}}, "PBEsol against r²SCAN+rVV10": {"on_each_member's_sign": {"agree": 3, "disagree": 0}, "on_each_pair's_order": {"agree": 2, "disagree": 0, "too_close_to_tell": 1}, "mean_difference": -1.57, "mean_absolute_difference_as_percent_of_the_mean_size": 14.2, "mean_absolute_difference_in_changes_between_members_as_percent_of_their_mean_size": 9.9}, "LDA against r²SCAN+rVV10": {"on_each_member's_sign": {"agree": 3, "disagree": 0}, "on_each_pair's_order": {"agree": 2, "disagree": 0, "too_close_to_tell": 1}, "mean_difference": 2.9, "mean_absolute_difference_as_percent_of_the_mean_size": 26.4, "mean_absolute_difference_in_changes_between_members_as_percent_of_their_mean_size": 41.6}}}, {"quantity": "the permittivity between fields of ±1 MV/cm normal to the film", "methods_and_checks": ["DFT in VASP at 0 K, in small ordered cells, from structures that the learned potential PET-MAD proposed. Each functional has its own relaxations. Of the checks against measurements that bear on such cells, r²SCAN+rVV10 passed none and missed 1, as the members' records say."], "members": [{"member": "Ba", "note": "Its own record lists a doubt.", "r²SCAN+rVV10": 59.2, "PBEsol": 60.5, "LDA": 53.1}, {"member": "Ca", "note": "Its own record lists a doubt.", "r²SCAN+rVV10": 40.7, "PBEsol": 43.1, "LDA": 38.0}, {"member": "Sr", "r²SCAN+rVV10": 50.7, "PBEsol": 53.9, "LDA": 45.5}], "agreement": {"margin": 1.6, "all methods": {"on_each_member's_sign": {"agree": 3, "disagree": 0}, "on_each_pair's_order": {"agree": 3, "disagree": 0}}, "PBEsol against r²SCAN+rVV10": {"on_each_member's_sign": {"agree": 3, "disagree": 0}, "on_each_pair's_order": {"agree": 3, "disagree": 0}, "mean_difference": 2.3, "mean_absolute_difference_as_percent_of_the_mean_size": 4.6, "mean_absolute_difference_in_changes_between_members_as_percent_of_their_mean_size": 10.3}, "LDA against r²SCAN+rVV10": {"on_each_member's_sign": {"agree": 3, "disagree": 0}, "on_each_pair's_order": {"agree": 3, "disagree": 0}, "mean_difference": -4.67, "mean_absolute_difference_as_percent_of_the_mean_size": 9.3, "mean_absolute_difference_in_changes_between_members_as_percent_of_their_mean_size": 18.4}}}, {"quantity": "the gap, in eV", "methods_and_checks": ["DFT in VASP at 0 K, in small ordered cells, from structures that the learned potential PET-MAD proposed. Each functional has its own relaxations, but for the hybrids and any G₀W₀, which are on the r²SCAN+rVV10 structures. Of the checks against measurements that bear on such cells, HSE06 passed 1 and missed none, as the members' records say."], "members": [{"member": "Ba", "note": "Its own record lists a doubt.", "r²SCAN+rVV10": 2.22, "PBEsol": 1.8, "LDA": 1.8, "HSE06": 3.33, "dielectric-dependent hybrid": 3.33}, {"member": "Ca", "note": "Its own record lists a doubt.", "r²SCAN+rVV10": 2.89, "PBEsol": 2.46, "LDA": 2.45, "HSE06": 4.05, "dielectric-dependent hybrid": 4.09}, {"member": "Sr", "r²SCAN+rVV10": 2.47, "PBEsol": 2.09, "LDA": 2.12, "HSE06": 3.6, "dielectric-dependent hybrid": 3.65}], "agreement": {"margin": 0.02, "all methods": {"on_each_member's_sign": {"agree": 3, "disagree": 0}, "on_each_pair's_order": {"agree": 3, "disagree": 0}}, "PBEsol against r²SCAN+rVV10": {"on_each_member's_sign": {"agree": 3, "disagree": 0}, "on_each_pair's_order": {"agree": 3, "disagree": 0}, "mean_difference": -0.41, "mean_absolute_difference_as_percent_of_the_mean_size": 16.2, "mean_absolute_difference_in_changes_between_members_as_percent_of_their_mean_size": 7.5}, "LDA against r²SCAN+rVV10": {"on_each_member's_sign": {"agree": 3, "disagree": 0}, "on_each_pair's_order": {"agree": 3, "disagree": 0}, "mean_difference": -0.403, "mean_absolute_difference_as_percent_of_the_mean_size": 16.0, "mean_absolute_difference_in_changes_between_members_as_percent_of_their_mean_size": 13.4}, "HSE06 against r²SCAN+rVV10": {"on_each_member's_sign": {"agree": 3, "disagree": 0}, "on_each_pair's_order": {"agree": 3, "disagree": 0}, "mean_difference": 1.13, "mean_absolute_difference_as_percent_of_the_mean_size": 44.9, "mean_absolute_difference_in_changes_between_members_as_percent_of_their_mean_size": 7.5}, "dielectric-dependent hybrid against r²SCAN+rVV10": {"on_each_member's_sign": {"agree": 3, "disagree": 0}, "on_each_pair's_order": {"agree": 3, "disagree": 0}, "mean_difference": 1.16, "mean_absolute_difference_as_percent_of_the_mean_size": 46.0, "mean_absolute_difference_in_changes_between_members_as_percent_of_their_mean_size": 13.4}}}]}